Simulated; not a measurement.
{"material": "amorphous Si₅₆Ba₃₄B₁₀ oxynitride with 25% N", "nominal_atomic_percent": {"B": 4.11, "Ba": 13.99, "N": 14.72, "O": 44.15, "Si": 23.03}, "how_its_cells_were_made": "The learned potential PET-MAD-S 1.6 cooled 6 melts of about 98 atoms (starting temperature 3800 to 4500 K) at 110 to 120 K/ps, with its pressure corrected to DFT's, to 45% of their starting temperature, and then to 300 K in a few ps. VASP, in r²SCAN+rVV10 without spin, then relaxed each glass's atoms and volume at 0 K. Springs kept the hot anions from pairing. So fast a quench leaves more disorder than a real glass has, and the composition may really crystallise or unmix.", "caution": "Some of these results are doubtful; see the notes after them.", "cell": "Number 6 of 6. One cell's values scatter about the glass's.", "atoms_in_the_cell": {"B": 4, "Ba": 14, "N": 14, "O": 45, "Si": 23}, "structure": {"method": "A learned potential's quench, last relaxed in r²SCAN+rVV10 by our DFT code.", "cubic_cell_side_angstrom": 11.499, "positions_angstrom": {"B": [[3.64, 9.51, 5.46], [11.19, 10.24, 2.87], [10.3, 1.72, 10.88], [1.25, 1.27, 4.72]], "Ba": [[4.61, 1.96, 8.99], [0.47, 8.32, 7.55], [4.15, 8.89, 10.3], [1.73, 7.51, 3.33], [7.03, 5.73, 3.49], [6.74, 9.66, 3.71], [0.77, 9.71, 11.33], [6.63, 2.37, 1.18], [9.74, 4.56, 8.65], [2.08, 4.33, 6.41], [4.45, 7.07, 6.76], [10.6, 3.78, 1.67], [8.6, 8.31, 10.18], [6.44, 10.3, 7.42]], "N": [[0.75, 2.72, 8.18], [0.34, 1.89, 5.54], [2.17, 2.49, 10.69], [8.07, 4.39, 1.51], [2.92, 9.38, 6.67], [2.21, 0.69, 4.1], [9.22, 2.24, 6.54], [5.94, 6.07, 0.14], [5.16, 3.76, 3.3], [10.98, 0.16, 7.37], [8.67, 11.38, 5.25], [8.01, 5.66, 10.22], [10.74, 10.88, 1.79], [10.84, 2.97, 10.63]], "O": [[6.0, 7.44, 9.13], [10.16, 6.07, 3.19], [3.91, 8.49, 4.59], [9.53, 1.51, 0.58], [9.58, 2.14, 3.86], [2.47, 6.26, 8.18], [5.77, 10.83, 0.82], [4.54, 1.78, 5.01], [10.52, 9.64, 9.29], [4.43, 3.74, 0.11], [0.15, 6.57, 5.42], [2.67, 4.97, 4.03], [8.33, 10.71, 0.2], [8.63, 6.91, 1.01], [1.86, 10.11, 9.02], [7.29, 3.52, 7.94], [3.21, 10.18, 0.95], [11.05, 7.9, 1.56], [6.58, 1.25, 6.96], [3.33, 6.03, 10.75], [2.2, 0.6, 7.23], [7.06, 8.11, 5.88], [1.0, 4.83, 9.83], [4.56, 0.1, 2.89], [4.25, 10.99, 8.5], [5.55, 4.9, 9.15], [9.04, 7.33, 7.74], [4.02, 1.29, 0.67], [8.3, 0.23, 2.52], [8.74, 11.34, 8.12], [4.36, 10.74, 5.25], [6.87, 3.42, 5.43], [6.65, 1.04, 10.48], [1.22, 7.47, 10.14], [8.89, 6.14, 5.44], [0.28, 9.66, 3.81], [8.69, 8.27, 3.14], [3.84, 5.63, 1.84], [4.72, 4.19, 6.88], [2.7, 3.27, 1.96], [10.59, 4.23, 5.04], [10.5, 0.55, 10.16], [6.86, 5.83, 6.96], [6.58, 9.89, 9.99], [6.88, 1.59, 3.84]], "Si": [[6.82, 11.07, 11.03], [6.06, 4.59, 7.64], [9.31, 0.01, 1.25], [3.6, 4.33, 2.9], [0.73, 1.33, 7.28], [6.38, 6.09, 9.93], [10.29, 2.66, 5.26], [10.25, 11.13, 8.84], [5.76, 2.69, 4.43], [3.85, 0.48, 4.32], [7.48, 2.49, 6.68], [4.26, 11.3, 1.31], [8.4, 0.95, 3.99], [3.15, 2.68, 0.47], [2.8, 10.64, 7.83], [10.37, 5.87, 4.81], [1.99, 6.14, 9.73], [8.01, 7.0, 6.58], [4.4, 5.38, 0.32], [9.67, 7.43, 2.21], [9.37, 0.44, 6.67], [7.78, 5.57, 0.41], [0.88, 3.13, 9.85]]}}, "density": {"method": "The volume that VASP's r²SCAN+rVV10 gave after the learned potential's quench.", "known_error": "It was 4% from the measured density (root mean square) in 45 oxide glasses and dense films.", "g_per_cm3": 3.85}, "thermal_conductivity": {"method": "Calculated by the harmonic theory of Allen and Feldman, in r²SCAN+rVV10 without spin, by our plane-wave PAW DFT code. That relaxed the cell's atoms again at its volume, to 0.003 eV/Å, and found its force constants by perturbation theory, at 500 eV and Γ. They were interpolated to 4×4×4 wavevectors, with the long-ranged forces of the Born charges. A mode's diffusivity sums its couplings to the others by the heat flux, and we gave that sum's delta function a Gaussian's standard deviation of 1.3 meV, which is four spacings of the lower half of the modes. The modes have Bose–Einstein statistics, and the structure is frozen at every temperature. Anharmonicity, the long free paths of sound waves, any electrons' heat and a film's interfaces are left out.", "known_error": "It usually reads low, and it failed its check on films. For about 55 bulk oxide glasses at room temperature, it gave a median 0.8 of the measured value, and 0.65 to 1.1 for eight in ten. About a quarter of those were measured as diffusivities, which we multiplied by our own heat capacities. For 19 oxide and nitride films the median was 0.8 too, but that range was 0.5 to 1.6, and it predicted the changes between one laboratory's films no better than assuming none. In–Zn and In–Ga–Zn oxides read 0.45 to 0.75, and no oxide of Hf or Zr could be checked. Other temperatures are nearly unchecked, and the cold values can be much lower still, as Si₃N₄'s was at 100 K.", "at_300_k_w_per_m_k": 0.537, "along_x_y_and_z_at_300_k_w_per_m_k": [0.542, 0.443, 0.625], "by_temperature_w_per_m_k": {"100 K": 0.294, "150 K": 0.386, "200 K": 0.451, "250 K": 0.5, "300 K": 0.537, "400 K": 0.588, "500 K": 0.62, "600 K": 0.641}}, "dielectric_response": {"method": "Perturbation theory in r²SCAN+rVV10 by our DFT code, on a shifted 2×2×2 mesh, with the ions' part from the harmonic modes at Γ. One soft mode can dominate that part in a cell.", "known_error": "These weren't themselves checked against measurements. In 356 oxide cells both constants were a median 2% above those of a method in VASP, whose static constant erred by about 25% against measured oxides. That one was 1.6 to 1.8 times too high for five of nine films with much La or Zr, and only 0.4 to 0.6 of the four highest measured constants, those of Nb₂O₅, SrTa₂O₆, LaLuO₃ and a bismuth borate.", "electronic_dielectric_constant": 3.01, "static_dielectric_constant": 9.29, "mean_born_charges_e": {"B": 1.8, "Ba": 2.65, "N": -2.21, "O": -1.9, "Si": 3.14}}, "notes_on_the_results": {"caution": ["In this cell, as last relaxed in r²SCAN+rVV10 by our DFT code, boron has only two neighbours within 2 Å at 2 of 4 sites. The learned potential's fast quench often leaves such atoms, which a real glass needn't have. In r²SCAN+rVV10, cells with them typically have a harmonic mode at 1,800 to 2,100 cm⁻¹, which cells without them lack."]}, "run_times": ["r²SCAN+rVV10 relaxation, perturbation theory with a field and Allen–Feldman sums in our DFT code (100 atoms): 544 s on 16 vCPUs (AMD EPYC)."]}